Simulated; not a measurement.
{"formula": "TiAl3", "space_group": "I4/mmm", "property": "surface energy and work function", "of": {"face": "(1 0 1)", "termination": "half a plane of Al, with Al at 0.87 Å and Ti at 1.75 Å beneath it as cut"}, "method": {"name": "r²SCAN on a slab", "program": "dft", "known_error": "In our r²SCAN tests, work functions were 0.2 eV too low on average and up to 0.7 (37 faces of 16 crystals), and five elements' mean surface energies within 21% of measurement; compounds' are untested."}, "notes": ["The surface stress is rough: in our test on one face of a metal, it went from 0.8 to 1.9 N/m with the mesh and the thickness.", "The cut leaves half of one plane on each side, and a face that ends in a whole plane can have very different values.", "The cut breaks 33.5 Al–Al (2.70 to 2.87 Å) and 22.3 Ti–Al (2.70 to 2.87 Å) bonds per nm², for the two new faces together.", "The slab is bare and stoichiometric. A learned potential (PET-OMat) chose its cut and starting positions, from which r²SCAN relaxed it. A reconstruction may have been missed, and no other thickness was tried."], "caution": "The crystal's structure or ground state is in some doubt; see the notes after the results.", "values": {"surface_energy_J_per_m2": 1.88, "work_function_eV": 4.38, "tensile_surface_stress_averaged_over_directions_N_per_m": 1.6, "outer_atoms_move_out_from_slab_middle_A": {"Al": -0.13}}, "structure": {"cell": {"a": 3.824, "c": 8.562}, "sites": [["Ti", "2a", 0, 0, 0], ["Al", "2b", 0, 0, 0.5], ["Al", "4d", 0, 0.5, 0.25]], "relaxed_in": "r²SCAN", "starting_structure": "a calculated one from the Materials Project", "slab": {"atoms": 32, "thickness_A": 14.0, "surface_cell": {"a": 5.06, "b": 7.41, "gamma": 107.1}}}, "ground_state": {"method": "r²SCAN", "program": "dft", "energy_above_hull_meV_per_atom": 9, "magnetic_order": "none"}, "notes_on_the_results": {"notes": ["Another cut of this face gives 2.01 J/m², as the mean of its two sides.", "The remaining notes are on the crystal's structure and ground state.", "The crystal lies 9 meV per atom above another structure of this formula, in space group I4/mmm too but with its atoms arranged differently."]}, "run_times": {"this_property": ["The learned potential PET-OMat, first guess at the structure, which DFT may not use (4 atoms): 8 s on 4 vCPUs (Intel Xeon).", "The learned potential PET-OMat, screening and relaxations of candidate slabs, 3 runs (at most 112 atoms): from 22 s (1 face) to 96 s (13 faces) on 16 vCPUs (AMD EPYC), summing to 2.4 min.", "r²SCAN relaxation in a fixed cell, 2 runs (cell with vacuum, 4 steps): 19 s (16 atoms, 100 k-points) and 39 s (28 atoms, 56 k-points) on 4 vCPUs (AMD EPYC 9R45).", "r²SCAN relaxation in a fixed cell (16 atoms, 100 k-points, cell with vacuum, 5 steps): 20 s on 16 vCPUs (AMD EPYC).", "r²SCAN relaxation in a fixed cell (32 atoms, 40 k-points, cell with vacuum, 4 steps): 3 s on one H100 GPU.", "r²SCAN single point, 2 runs (cell with vacuum): 3 s (28 atoms, 110 k-points) and 4 s (32 atoms, 88 k-points) on one H100 GPU.", "r²SCAN single point, 5 runs: from 19 s (4 atoms, 3,190 k-points) to 36 s (8 atoms, 1,672 k-points) on 4 vCPUs, summing to 2.0 min.", "r²SCAN single point (16 atoms, 225 k-points, cell with vacuum): 19 s on 16 vCPUs (AMD EPYC).", "Together these used 61 vCPU-minutes and 10 s of an H100.", "These runs were for 4 cuts of its faces together."]}}